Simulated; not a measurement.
{"formula": "Ba3Te2S", "space_group": "P-3m1", "property": "lattice thermal conductivity", "of": {"temperature_K": 300}, "method": {"name": "the phonons' Boltzmann equation with three-phonon, four-phonon and isotope scattering, and wave-like tunnelling between branches, on forces from r²SCAN+rVV10", "program": "The DFT code, phono3py 4.13 and FourPhonon 1.3, with our own scripts for the force constants", "known_error": "In our test of r²SCAN near 300 K on 44 crystals that are bonded in three dimensions, it lay typically 13% above single crystals' measured values and 50% above polycrystals', and one in ten was off by a factor of 2."}, "notes": ["Te and S are ordered here on sites with like surroundings, over which a real sample may mix them at random. The conductivity is the ordered model's. Scattering by disorder is left out, so the disordered alloy's may be several times lower, above all where it mixes unlike masses.", "The conductivity is a mean over directions, for the perfect lattice as it is at 0 K, whether or not that survives to this temperature.", "The force constants were fitted to the forces in 124 randomly displaced supercells, with Born charges found by perturbation theory with r²SCAN.", "The strongest bonds set the cubic forces' share, which says little of a loosely held atom.", "The carriers' medians are weighted by the heat that each mode carries, and that of the free path needn't be the product of the other two. These medians follow whichever modes still carry the heat, so more scattering can raise them.", "Branches are counted from the lowest at each wavevector.", "The phonons' mesh has 2,023 wavevectors, and a listed mode's share of the heat is that of all its equivalent wavevectors together. The modes nearest Γ also stand for the longer waves that the mesh misses, so their shares, and those of the lowest frequencies, depend on the mesh.", "Tunnelling between branches is in the conductivity, and is left out of the shares of the heat and of the medians.", "An element's sites are numbered in the order in which the structure lists them.", "Wavevectors q are in the reciprocal axes of the conventional cell.", "The values leave out spin–orbit coupling.", "The remaining notes are on the crystal's structure and ground state.", "The gap in r²SCAN+rVV10 is typically 20 to 30% too narrow, by our tests.", "With spin–orbit coupling a gap in r²SCAN+rVV10 is usually too narrow, so it needn't be nearer the real one than the gap without."], "values": {"conductivity_W_per_m_K": 3.3, "conductivity_by_axis_W_per_m_K": {"a": 3.1, "b": 3.1, "c": 3.8}, "isotopically_pure_conductivity_W_per_m_K": 3.4, "conductivity_in_100_nm_grains_W_per_m_K": 2.4, "conductivity_by_axis_within_one_100_nm_grain_W_per_m_K": {"a": 2.3, "b": 2.3, "c": 2.5}, "frequency_below_which_heat_is_carried_in_100_nm_grains_cm-1": {"50%": 52, "90%": 87}, "percent_of_heat_by_the_lowest_three_branches_in_100_nm_grains": 53, "lattice_thermal_diffusivity_mm2_per_s": 3.2, "isochoric_heat_capacity_MJ_per_m3_K": 1.03, "heat_carriers": {"median_free_path_nm": 22, "median_speed_km_per_s": 1.6, "median_lifetime_ps": 14, "percent_of_heat_capacity_that_carries_half_the_heat": 4.3}, "frequency_below_which_heat_is_carried_cm-1": {"50%": 46, "90%": 82}, "percent_of_heat_by_frequency_cm-1": {"0 to 20": 19, "20 to 30": 13, "30 to 40": 12, "40 to 50": 14, "50 to 60": 14, "60 to 70": 11, "70 to 80": 6, "80 to 90": 5, "90 to 100": 2, "over 100": 4}, "percent_of_heat_by_branch": {"1": 24, "2": 21, "3": 18, "4": 8, "5": 9, "6": 6, "7 to 18": 15}, "modes_that_carry_the_most_heat": [{"branch": 1, "at": "q = (1/17, 0, 1/7)", "equivalent_wavevectors": 6, "frequency_cm-1": 10, "speed_km_per_s": 1.6, "lifetime_ps": 330, "percent_of_heat": 2.3}, {"branch": 3, "at": "q = (0, 0, 1/7)", "equivalent_wavevectors": 2, "frequency_cm-1": 13, "speed_km_per_s": 3.2, "lifetime_ps": 200, "percent_of_heat": 2.0}, {"branch": 2, "at": "q = (1/17, 0, 1/7)", "equivalent_wavevectors": 6, "frequency_cm-1": 10, "speed_km_per_s": 1.7, "lifetime_ps": 280, "percent_of_heat": 2.0}, {"branch": 3, "at": "q = (1/17, 0, 0)", "equivalent_wavevectors": 6, "frequency_cm-1": 17, "speed_km_per_s": 3.8, "lifetime_ps": 32, "percent_of_heat": 1.5}, {"branch": 3, "at": "q = (0, 1/17, 1/7)", "equivalent_wavevectors": 6, "frequency_cm-1": 22, "speed_km_per_s": 3.4, "lifetime_ps": 46, "percent_of_heat": 1.4}, {"branch": 1, "at": "q = (1/17, 1/17, 0)", "equivalent_wavevectors": 6, "frequency_cm-1": 14, "speed_km_per_s": 1.6, "lifetime_ps": 210, "percent_of_heat": 1.3}, {"branch": 2, "at": "q = (1/17, 0, 0)", "equivalent_wavevectors": 6, "frequency_cm-1": 11, "speed_km_per_s": 2.6, "lifetime_ps": 44, "percent_of_heat": 1.0}, {"branch": 1, "at": "q = (0, 1/17, 2/7)", "equivalent_wavevectors": 6, "frequency_cm-1": 16, "speed_km_per_s": 1.8, "lifetime_ps": 140, "percent_of_heat": 0.9}], "heat_capacity_weighted_anharmonic_linewidth_percent_of_frequency": 1.7, "cubic_forces_at_classical_thermal_displacements_percent_of_harmonic": 20, "four_phonon_percent_of_heat_carrying_phonons_scattering": 10, "tunnelling_percent_of_conductivity": 3}, "structure": {"cell": {"a": 4.8, "c": 11.829}, "sites": [["Ba", "1a", 0, 0, 0], ["Ba", "2d", "1/3", "2/3", 0.3535], ["Te", "2d", "1/3", "2/3", 0.8234], ["S", "1b", 0, 0, 0.5]], "relaxed_in": "r²SCAN+rVV10", "starting_structure": "a calculated one from the Open Quantum Materials Database"}, "ground_state": {"method": "r²SCAN+rVV10", "program": "dft", "energy_above_hull_meV_per_atom": 28, "magnetic_order": "none"}, "notes_on_the_results": {"notes": ["The conductivity would be 13% higher without four-phonon scattering, and 3% lower in the relaxation-time approximation.", "Our own correction for the longest sound waves, which phono3py's mesh samples poorly, gives 5% of the conductivity.", "The grains' walls are taken to scatter every phonon. The conductivity in grains includes 0.11 W/(m K) of tunnelling, which was calculated again with the walls' scattering added to the modes' widths. The values by axis within one grain include tunnelling.", "Tunnelling isn't calculated again for the mean values without four-phonon scattering and with one isotope of each element, but is held at 0.11 W/(m K).", "By the fitted force constants, the lowest optical mode at Γ is 57 cm⁻¹, moving the atoms mostly perpendicular to c, with 65% of its kinetic energy on Ba (65% on Ba2) and 35% on Te; and the lowest mode of the waves that double the cell, at A, is 32 cm⁻¹, moving the atoms mostly perpendicular to c, with 55% of its kinetic energy on Ba (36% on Ba1 and 19% on Ba2) and 45% on Te. Under 40 cm⁻¹ the fit can be off by tens of cm⁻¹, and can hide a weak instability. A mode can be low because its atoms are heavy, so these shares needn't show which atom is held most loosely.", "A separate calculation of its harmonic spectrum, by frozen waves, found no imaginary mode at its own wavevectors."]}, "run_times": {"this_property": ["Drawing of randomly displaced supercells: 1 s on 4 vCPUs (Intel Xeon).", "r²SCAN+rVV10 single point, 124 runs: from 6 s (18 atoms, 16 k-points) to 16 s (30 atoms, 20 k-points) on 16 vCPUs, summing to 21 min.", "r²SCAN+rVV10 single point, 4 runs (18 atoms, 2×2×2 k-mesh): 12 to 13 s each on 4 vCPUs (AMD EPYC), summing to 50 s.", "r²SCAN DFPT permittivity and Born charges with their ground state (6 atoms, 72 k-points, further k-points of its own for the field's response): 48 s on 4 vCPUs (AMD EPYC).", "phono3py and FourPhonon, phonon Boltzmann transport with three-phonon scattering and randomly sampled four-phonon processes, after a fit of force constants to given forces (6 atoms, 2,023 three-phonon q-points): 2.6 min on 16 vCPUs (AMD EPYC).", "Together these used 6.5 vCPU-hours."]}}